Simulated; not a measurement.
{"material": "amorphous SiO₂/largely crystalline HfO₂ with an oxide layer of Mo", "family": "dipole layers between amorphous silica and largely crystalline hafnia", "design": {"dopant": "Mo", "codopant": null, "share": 50}, "added_cations_1e14_per_cm2": {"Mo": 7.26}, "method": "Learned potentials made this structure. NEP89 quenched the two films, and PET-MAD relaxed them, and then, with every mass set to 25 u, melted the middle of the stack at 5000 K, held it at 3200 K for 4.5 ps, cooled it to 1400 K in 9 ps and then to 100 K, and relaxed it. r²SCAN at 500 eV (PAW, Γ point, dipole correction) then relaxed it for up to 12 steps, towards 0.12 eV/Å. Atoms tagged 0 stayed where the potentials put them, and those tagged 2 moved as one body. The undoped stacks' and crystalline oxides' values were calculated beforehand in the DFT code, with the same PAW files. A threshold shift is the vacuum step of a blank, which is the same stack with a layer of HfO₂, less this stack's.", "check_against_measurements": "This method missed its check: for six elements, differences between mean shifts were 0.32 V off, where 0.25 was allowed and predicting no change gives 0.44. That supports a large change's direction, and not its size. The other quantities are unchecked. No measured shift was compared for Mo.", "limits": "There is no silicon channel, gate metal or fixed charge, and the layer was put at the interface by hand. The potentials have no explicit long-range electrostatics. PET-MAD's energies favour large dipoles more than r²SCAN's do, so it probably exaggerates differences between layers. The slab's free faces can set its gap. The melt's height is fixed by an assumed volume for each oxide, which the added thickness mostly repeats.", "note": "This is one small glass. Its step scatters from glass to glass by 0.6 to 1.2 V, depending on the layer, so only the mean of many is a prediction. A state's shares are as the DFT code divides it among the atoms, and another division would give other shares.", "zero_of_the_shifts": "The blank only adds HfO₂ to HfO₂, which should shift nothing, yet its vacuum step lies 0.26 ± 0.05 V from that of the stack with no layer, for an unknown cause. So the zero of these shifts is unsure by about that much, and those from the blank were mostly more negative than the measured ones. This layer's mean shift is negative from the blank and positive from the stack with no layer, so the calculation doesn't show which way it moves a threshold.", "threshold_shift_of_all_cells_V": {"mean": -0.252, "standard_error": 0.083, "cells": 124, "mean_from_the_stack_with_no_layer": 0.008}, "r2SCAN": {"vacuum_step_hafnia_less_silica_eV": -2.028, "slab_gap_eV": 2.216, "highest_filled_state_shares": {"O": 0.96, "Si": 0.03, "Hf": 0.01, "Mo": 0.0}, "lowest_empty_state_shares": {"O": 0.35, "Si": 0.0, "Hf": 0.05, "Mo": 0.6}, "threshold_shift_V": 0.857, "largest_force_left_eV_per_angstrom": 0.053, "dopants": {"Mo": {"effective_coordination_number": 4.08, "oxygen_bond_angstrom": 1.784, "share_of_its_oxygens_on_Si": 0.06, "share_of_its_oxygens_on_Hf": 0.58}}, "Si_O_Si_bridges": 45, "oxygens_on_one_Si": 6, "O_O_bonds": 0}, "structure_from_the_learned_potentials": {"cell_angstrom": [10.5, 10.5, 31.0], "elements": "O O O O O Si Si O O O O O O O Si O O Si O O O Si Si Si Si O O Si O O O Si O Si O O O O O O O Si O O O Si O Si O O Si Si O O Si O Si O O Si Si O O O Si O Si O O Si O Si Hf Hf Hf Hf Hf O O O O Hf O O Hf O Hf Hf Hf O O O O Hf O Hf O O O O O O O O O O O O O O O Hf Hf O Hf O Hf O O O Hf O Hf O O O O Hf O Hf O Hf Hf Hf O O O O O O O O O Hf Mo O Mo O O O O Mo O O O O Mo O O O O O O O O Mo O Mo O O O O O O Mo Mo", "tags": "11101111001111100001111010001011000001101101100001000001001011000110000121212121212221212211122211122221221121121221221211112211111121221221221111111111111111111111111111111111", "positions_angstrom": [[0.208, 8.311, 16.266], [2.388, 0.754, 9.444], [2.024, 3.822, 9.957], [6.349, 4.383, 5.867], [7.035, 8.976, 9.412], [4.311, 8.013, 12.969], [0.798, 5.495, 12.747], [4.809, 7.403, 11.56], [3.03, 7.819, 6.219], [0.044, 4.913, 8.597], [10.346, 0.279, 10.074], [7.86, 3.253, 12.274], [8.394, 10.054, 11.637], [6.297, 5.207, 11.641], [1.534, 8.437, 12.059], [4.617, 9.996, 6.388], [5.6, 1.878, 5.873], [1.66, 4.864, 8.654], [2.139, 3.711, 7.622], [1.353, 9.716, 18.321], [7.441, 7.572, 11.571], [6.384, 3.593, 11.67], [2.491, 9.6, 9.32], [7.954, 4.515, 6.131], [6.18, 6.663, 11.055], [3.749, 8.804, 8.568], [10.024, 2.492, 7.553], [2.183, 3.877, 6.001], [6.504, 2.97, 10.142], [4.959, 3.397, 7.947], [2.392, 8.953, 10.791], [9.348, 3.159, 11.628], [3.728, 3.622, 5.571], [8.817, 10.15, 6.267], [9.662, 0.844, 5.536], [1.021, 2.878, 5.405], [1.15, 9.013, 8.566], [7.743, 10.111, 18.05], [6.268, 6.533, 9.435], [2.187, 6.271, 8.059], [10.276, 4.416, 12.06], [2.595, 2.235, 10.289], [5.723, 0.973, 8.346], [9.47, 8.383, 9.952], [2.352, 2.094, 11.881], [6.803, 7.678, 8.418], [1.872, 5.429, 5.592], [10.202, 9.527, 9.05], [5.679, 7.827, 7.249], [0.414, 9.598, 12.401], [5.149, 3.364, 6.319], [10.038, 2.383, 5.925], [9.385, 9.998, 7.769], [8.171, 4.303, 7.747], [5.798, 0.552, 6.764], [4.172, 2.286, 10.105], [9.48, 3.697, 8.495], [8.848, 3.365, 5.385], [9.922, 1.709, 12.174], [4.233, 8.568, 7.054], [8.058, 8.775, 10.688], [9.251, 3.148, 9.996], [7.244, 10.468, 6.384], [8.555, 5.945, 5.615], [9.135, 7.288, 6.334], [6.973, 0.662, 15.094], [5.4, 2.382, 9.121], [8.223, 7.359, 7.693], [0.26, 7.228, 6.512], [1.817, 6.752, 6.547], [8.934, 8.699, 5.533], [9.925, 0.184, 11.644], [0.894, 1.305, 25.179], [5.003, 4.926, 21.489], [3.488, 3.055, 24.094], [2.401, 9.815, 20.199], [8.736, 6.555, 24.071], [1.436, 5.224, 20.566], [2.372, 4.804, 23.798], [8.927, 6.367, 16.609], [7.617, 4.806, 23.786], [2.52, 3.281, 20.285], [4.859, 3.059, 25.567], [7.301, 10.049, 25.604], [6.153, 1.304, 25.19], [8.901, 10.085, 21.915], [3.489, 6.557, 24.091], [7.745, 6.347, 20.181], [8.734, 10.055, 24.07], [2.045, 3.053, 25.615], [0.982, 3.092, 21.689], [3.659, 7.98, 19.763], [6.27, 9.226, 20.685], [6.154, 4.805, 25.187], [10.103, 3.055, 25.546], [0.898, 4.802, 25.181], [1.944, 2.805, 15.061], [0.232, 4.293, 16.56], [2.095, 3.661, 18.28], [4.898, 1.311, 23.608], [4.899, 8.305, 23.607], [7.302, 6.555, 25.602], [2.044, 6.555, 25.607], [3.572, 9.776, 21.861], [7.618, 8.304, 23.783], [10.146, 1.308, 23.589], [3.18, 1.695, 17.086], [3.745, 3.374, 21.882], [10.146, 8.309, 23.591], [6.267, 6.644, 21.501], [1.904, 1.325, 20.213], [6.155, 8.302, 25.186], [0.376, 6.262, 16.022], [7.302, 3.056, 25.604], [0.897, 8.306, 25.178], [3.795, 5.211, 19.782], [3.487, 10.058, 24.09], [4.858, 10.058, 25.562], [6.883, 6.601, 18.463], [2.043, 10.056, 25.611], [4.855, 8.238, 21.527], [6.479, 5.501, 15.54], [8.006, 2.904, 19.895], [0.884, 9.98, 21.583], [10.104, 6.556, 25.545], [4.858, 6.557, 25.567], [8.917, 3.043, 21.822], [10.114, 8.379, 21.488], [6.905, 8.242, 15.95], [3.266, 3.107, 13.362], [9.219, 6.494, 21.91], [10.226, 4.674, 21.51], [8.735, 3.056, 24.071], [0.074, 1.304, 21.487], [2.37, 1.307, 23.796], [10.146, 4.803, 23.593], [6.662, 4.358, 20.449], [2.373, 8.309, 23.797], [4.896, 4.81, 23.608], [1.74, 6.525, 18.1], [10.102, 10.061, 25.544], [7.617, 1.304, 23.792], [9.383, 1.292, 19.915], [7.796, 10.223, 20.154], [7.858, 0.846, 16.811], [2.415, 6.245, 15.595], [0.65, 9.985, 16.695], [2.247, 4.794, 12.966], [8.273, 2.337, 17.647], [4.352, 2.696, 19.352], [4.742, 6.989, 14.141], [2.495, 6.533, 19.636], [9.381, 0.225, 16.061], [1.843, 10.319, 15.577], [8.779, 8.225, 20.003], [4.195, 1.342, 14.331], [7.16, 6.687, 16.616], [9.124, 4.811, 19.816], [4.665, 6.372, 17.083], [4.086, 10.393, 19.057], [5.947, 1.425, 17.198], [4.17, 4.172, 15.136], [0.505, 1.546, 17.269], [4.567, 9.763, 16.028], [0.936, 6.922, 11.898], [4.155, 5.886, 15.508], [1.311, 7.803, 20.515], [4.468, 1.383, 18.198], [5.171, 9.395, 13.252], [6.758, 1.43, 20.018], [2.735, 8.325, 13.168], [3.708, 6.517, 21.987], [5.1, 3.163, 12.538], [0.111, 5.96, 14.152], [1.408, 2.95, 16.757], [5.26, 0.034, 14.706]]}, "structure_after_r2SCAN": {"cell_angstrom": [10.5, 10.5, 31.0], "elements": "O O O O O Si Si O O O O O O O Si O O Si O O O Si Si Si Si O O Si O O O Si O Si O O O O O O O Si O O O Si O Si O O Si Si O O Si O Si O O Si Si O O O Si O Si O O Si O Si Hf Hf Hf Hf Hf O O O O Hf O O Hf O Hf Hf Hf O O O O Hf O Hf O O O O O O O O O O O O O O O Hf Hf O Hf O Hf O O O Hf O Hf O O O O Hf O Hf O Hf Hf Hf O O O O O O O O O Hf Mo O Mo O O O O Mo O O O O Mo O O O O O O O O Mo O Mo O O O O O O Mo Mo", "tags": "11101111001111100001111010001011000001101101100001000001001011000110000121212121212221212211122211122221221121121221221211112211111121221221221111111111111111111111111111111111", "positions_angstrom": [[0.266, 8.147, 16.162], [2.391, 0.762, 9.409], [2.035, 3.824, 9.951], [6.349, 4.383, 5.867], [7.026, 8.968, 9.421], [4.31, 7.919, 12.944], [0.882, 5.43, 12.672], [4.797, 7.315, 11.532], [3.03, 7.819, 6.219], [0.044, 4.913, 8.597], [10.36, 0.261, 10.086], [7.911, 3.238, 12.269], [8.404, 10.023, 11.644], [6.32, 5.164, 11.626], [1.556, 8.389, 12.021], [4.617, 9.996, 6.388], [5.6, 1.878, 5.873], [1.66, 4.864, 8.654], [2.139, 3.711, 7.622], [1.317, 9.535, 18.259], [7.435, 7.545, 11.56], [6.434, 3.554, 11.659], [2.493, 9.608, 9.305], [7.954, 4.515, 6.131], [6.193, 6.617, 11.034], [3.749, 8.804, 8.568], [10.024, 2.492, 7.553], [2.183, 3.877, 6.001], [6.531, 2.934, 10.135], [4.959, 3.397, 7.947], [2.411, 8.967, 10.782], [9.391, 3.11, 11.612], [3.728, 3.622, 5.571], [8.817, 10.15, 6.267], [9.662, 0.844, 5.536], [1.021, 2.878, 5.405], [1.15, 9.013, 8.566], [7.728, 9.918, 17.993], [6.281, 6.512, 9.417], [2.187, 6.271, 8.059], [10.354, 4.349, 12.015], [2.602, 2.233, 10.259], [5.723, 0.973, 8.346], [9.472, 8.375, 9.949], [2.363, 2.056, 11.852], [6.803, 7.678, 8.418], [1.872, 5.429, 5.592], [10.202, 9.527, 9.05], [5.679, 7.827, 7.249], [0.419, 9.527, 12.39], [5.149, 3.364, 6.319], [10.038, 2.383, 5.925], [9.385, 9.998, 7.769], [8.171, 4.303, 7.747], [5.798, 0.552, 6.764], [4.181, 2.293, 10.102], [9.48, 3.697, 8.495], [8.848, 3.365, 5.385], [9.944, 1.663, 12.183], [4.233, 8.568, 7.054], [8.058, 8.752, 10.687], [9.27, 3.113, 9.986], [7.244, 10.468, 6.384], [8.555, 5.945, 5.615], [9.135, 7.288, 6.334], [7.009, 0.498, 15.045], [5.408, 2.38, 9.116], [8.223, 7.359, 7.693], [0.26, 7.228, 6.512], [1.817, 6.752, 6.547], [8.934, 8.699, 5.533], [9.94, 0.138, 11.65], [0.827, 1.07, 25.119], [4.959, 4.698, 21.431], [3.422, 2.821, 24.034], [2.346, 9.612, 20.13], [8.67, 6.321, 24.011], [1.387, 4.992, 20.512], [2.306, 4.569, 23.738], [8.969, 6.216, 16.486], [7.55, 4.572, 23.726], [2.464, 3.05, 20.24], [4.793, 2.825, 25.507], [7.235, 9.815, 25.544], [6.087, 1.069, 25.13], [8.84, 9.858, 21.859], [3.423, 6.322, 24.031], [7.711, 6.106, 20.122], [8.668, 9.82, 24.01], [1.979, 2.818, 25.555], [0.925, 2.867, 21.645], [3.611, 7.773, 19.7], [6.209, 9.045, 20.686], [6.087, 4.57, 25.127], [10.037, 2.82, 25.486], [0.832, 4.568, 25.121], [1.999, 2.667, 14.998], [0.285, 4.14, 16.474], [2.094, 3.466, 18.239], [4.832, 1.077, 23.548], [4.832, 8.071, 23.547], [7.236, 6.321, 25.542], [1.978, 6.321, 25.548], [3.5, 9.546, 21.805], [7.552, 8.07, 23.723], [10.079, 1.074, 23.529], [3.212, 1.545, 17.026], [3.688, 3.15, 21.824], [10.08, 8.074, 23.531], [6.19, 6.426, 21.396], [1.824, 1.109, 20.164], [6.089, 8.068, 25.126], [0.428, 6.107, 15.942], [7.235, 2.822, 25.544], [0.831, 8.072, 25.118], [3.772, 4.998, 19.722], [3.42, 9.824, 24.03], [4.791, 9.824, 25.502], [6.951, 6.345, 18.365], [1.977, 9.821, 25.551], [4.791, 8.019, 21.469], [6.488, 5.386, 15.416], [7.964, 2.676, 19.823], [0.819, 9.752, 21.508], [10.038, 6.322, 25.485], [4.791, 6.322, 25.507], [8.863, 2.812, 21.767], [10.058, 8.153, 21.427], [6.934, 8.092, 15.929], [3.319, 3.028, 13.317], [9.158, 6.26, 21.848], [10.176, 4.442, 21.454], [8.668, 2.821, 24.011], [0.016, 1.079, 21.437], [2.304, 1.073, 23.736], [10.08, 4.569, 23.533], [6.63, 4.131, 20.414], [2.306, 8.074, 23.737], [4.83, 4.575, 23.548], [1.708, 6.311, 18.064], [10.035, 9.826, 25.484], [7.551, 1.07, 23.732], [9.325, 1.065, 19.87], [7.736, 9.998, 20.094], [7.872, 0.659, 16.762], [2.461, 6.094, 15.562], [0.669, 9.817, 16.608], [2.332, 4.739, 12.921], [8.288, 2.148, 17.606], [4.312, 2.49, 19.316], [4.733, 6.903, 14.122], [2.464, 6.31, 19.601], [9.4, 0.031, 16.019], [1.884, 10.165, 15.516], [8.719, 8.003, 19.952], [4.233, 1.242, 14.276], [7.209, 6.517, 16.524], [9.089, 4.572, 19.757], [4.711, 6.203, 17.056], [4.034, 10.206, 19.003], [5.96, 1.245, 17.158], [4.209, 4.03, 15.118], [0.54, 1.376, 17.168], [4.583, 9.631, 15.976], [1.004, 6.857, 11.823], [4.207, 5.748, 15.477], [1.245, 7.572, 20.453], [4.474, 1.189, 18.155], [5.183, 9.301, 13.207], [6.702, 1.214, 19.934], [2.744, 8.261, 13.144], [3.637, 6.286, 21.925], [5.162, 3.095, 12.533], [0.182, 5.884, 14.073], [1.439, 2.787, 16.688], [5.275, -0.079, 14.663]]}, "run_times": ["melt and quench of 2 cells with the learned potential PET-MAD, 64 runs (176 atoms): 2,245 to 7,920 s each on 4 vCPUs (AMD EPYC, Intel Xeon).", "r²SCAN relaxation, 128 runs (176 atoms): 134 to 1,519 s each on 16 vCPUs (AMD EPYC, Intel Xeon).", "HSE06 single point, 4 runs (176 atoms): 613 to 1,022 s each on 16 vCPUs (AMD EPYC, Intel Xeon)."]}